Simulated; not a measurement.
{"formula": "Mg6Zn2Ga", "space_group": "Immm", "property": "relaxed structure and formation energy", "method": {"name": "r²SCAN", "program": "dft", "known_error": "On alloys and other crystals with few anions or none in our tests, it missed measured formation enthalpies by 0.05 eV per atom and volumes by 1.5% on average. Its competing phases and elements may have used any of our builds. Put on one zero, their energies agreed within 0.13 meV per atom in nine of ten, but about one magnetic run in fifty ended in another state."}, "notes": ["A learned potential took the relaxation's first steps, and DFT finished it. No distortion of lower symmetry was looked for, except any that an order of spins or orbitals brings, so the crystal may be unstable against one.", "The hull is built from a list of measured and predicted phases of these elements, in the same method. Most of those were relaxed by a learned potential and then loosely by DFT, which in a few left the potential's cell as it was.", "The states at the Fermi level are averaged over about 0.1 eV.", "A label such as Mg1 counts that element's sites, in the structure's order.", "The formation energy is relative to hcp Mg, hcp Zn and α-Ga.", "Our list of phases has no other structure of this formula, so none was compared."], "structure": {"cell": {"a": 8.455, "b": 8.934, "c": 9.445}, "sites": [["Mg", "8l", 0, 0.2132, 0.1709], ["Mg", "8m", 0.3048, 0, 0.2528], ["Mg", "8n", 0.316, 0.2752, 0], ["Zn", "4e", 0.1546, 0, 0], ["Zn", "4i", 0, 0, 0.3703], ["Ga", "2b", 0, 0.5, 0.5], ["Ga", "2d", 0.5, 0, 0.5]], "relaxed_in": "r²SCAN", "before_relaxation": {"source": "a calculated one from the Alexandria database", "space_group": "Immm", "cell": {"a": 8.464, "b": 9.104, "c": 9.507}, "sites": [["Mg", "8l", 0, 0.2146, 0.1718], ["Mg", "8m", 0.3055, 0, 0.2546], ["Mg", "8n", 0.3147, 0.2771, 0], ["Zn", "4e", 0.1564, 0, 0], ["Zn", "4i", 0, 0, 0.3683], ["Ga", "2b", 0, 0.5, 0.5], ["Ga", "2d", 0.5, 0, 0.5]]}}, "values": {"formation_energy_eV_per_atom": -0.073, "energy_above_hull_meV_per_atom": 38, "cohesive_energy_eV_per_atom": 1.86, "band_gap_eV": 0.0, "states_at_fermi_level_per_eV_per_atom": 0.33, "unenhanced_sommerfeld_coefficient_mJ_per_K2_per_mol_of_atoms": 0.78, "density_g_per_cm3": 3.22, "volume_Å3_per_atom": 19.82, "magnetic_order": "none", "dimensions_of_bonding": 3, "is_polar": false, "nearest_neighbours_Å": {"Zn–Zn": 2.45, "Mg–Zn": 2.68, "Mg–Ga": 2.86}, "neighbours": {"Mg1": "3 Zn (1 at 2.68 and 2 at 2.82 Å), 1 Ga at 3.03 Å and 9 Mg at 3.13 to 3.48 Å", "Mg2": "2 Zn at 2.70 and 2.81 Å, 2 Ga at 2.86 and 2.90 Å and 9 Mg at 3.13 to 3.43 Å", "Mg3": "3 Zn (1 at 2.81 and 2 at 2.82 Å), 2 Ga at 2.91 and 3.34 Å and 9 Mg at 3.11 to 3.48 Å", "Zn1": "1 Zn at 2.61 Å, 8 Mg (2 at 2.70, 2 at 2.81 and 4 at 2.82 Å) and 1 Ga at 2.92 Å", "Zn2": "1 Zn at 2.45 Å and 8 Mg (2 at 2.68, 2 at 2.81 and 4 at 2.82 Å)", "Ga1": "8 Mg (4 at 2.90 and 4 at 2.91 Å) and 2 Zn at 2.92 Å", "Ga2": "12 Mg (4 at 2.86, 4 at 3.03 and 4 at 3.34 Å) [icosahedron]"}, "lowest_mixture_of_other_formulas": [{"formula": "Mg5Ga2", "space_group": "Ibam", "share_of_atoms": 0.389, "formation_energy_eV_per_atom": -0.142, "structure_is_from": "the Materials Project"}, {"formula": "MgZn2", "space_group": "P6_3/mmc", "share_of_atoms": 0.333, "formation_energy_eV_per_atom": -0.165, "structure_is_from": "the Materials Project"}, {"formula": "Mg", "share_of_atoms": 0.278}], "energy_above_that_mixture_meV_per_atom": 38}, "notes_on_the_results": {"notes": ["The relaxed crystal is itself among the listed phases, one from Alexandria.", "No moments survive from a start with parallel spins."]}, "run_times": {"relaxation_and_ground_state": ["The learned potential PET-MAD, first guess at the structure, which DFT may not use (18 atoms): 17 s on 4 vCPUs (AMD EPYC).", "r²SCAN single point, 2 runs (18 atoms): 14 s (96 k-points, light settings) and 30 s (3×3×3 k-mesh, spin-polarised) on 4 vCPUs (AMD EPYC).", "r²SCAN single point, 2 runs (18 atoms): 9 s (256 k-points) and 10 s (96 k-points, spin-polarised, light settings) on 16 vCPUs (AMD EPYC).", "r²SCAN relaxation, 2 runs (18 atoms): 18 s (256 k-points, 5 steps) and 19 s (108 k-points, 7 steps) on 16 vCPUs (AMD EPYC).", "r²SCAN single point with band energies (18 atoms, 5×5×5 k-mesh, bands at 153 k-points): 10 s on 16 vCPUs (AMD EPYC).", "Together these used 22 vCPU-minutes."]}}